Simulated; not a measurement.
{"formula": "SnSe2", "space_group": "P6_3mc", "property": "electronic permittivity and Born charges", "method": {"name": "HSE06 perturbation theory, with the ions held, on the structure from r²SCAN+rVV10", "program": "dft", "known_error": "In our tests of HSE06 on 19 crystals without moments, the electronic permittivity was typically 2% from the measured one, and at worst 35% too low."}, "notes": ["Those differ slightly, which adds to the error of any difference between the runs, and can by itself fail a check.", "The indices and the reflectance, at normal incidence, hold well below the gap and above the vibrations, and the polarisability is by Clausius and Mossotti's relation. A single permittivity is a mean over directions, and the single index and the reflectance follow from the mean electronic permittivity. The principal indices are listed lowest first, and the birefringence is their spread.", "Tensors have x along a and y in the plane of a and b, and a Born tensor is that of the atom at its site's listed position, with a row for each direction of the field. An element's sites are numbered in the structure's order.", "The structure's stability wasn't tested in HSE06.", "The values leave out spin–orbit coupling."], "caution": "Some of these results are doubtful; see the notes after them.", "structure": {"cell": {"a": 3.825, "c": 12.457}, "sites": [["Sn", "2b", "1/3", "2/3", 0], ["Se", "2a", 0, 0, 0.1267], ["Se", "2b", "1/3", "2/3", 0.3735]], "relaxed_in": "r²SCAN+rVV10", "starting_structure": "a calculated one from the Alexandria database"}, "values": {"electronic_permittivity": 8.65, "refractive_index": 2.94, "principal_refractive_indices": [2.628, 3.086, 3.086], "birefringence": 0.458, "reflectance_below_the_gap": 0.243, "electronic_polarisability_Å3_per_formula_unit": 13.5, "electronic_permittivity_tensor": [[9.52, 0, 0], [0, 9.52, 0], [0, 0, 6.91]], "born_charges_e": [{"site": "Sn", "mean": 4.06, "tensor": [[5.15, 0, 0], [0, 5.15, 0], [0, 0, 1.88]]}, {"site": "Se1", "mean": -2.03, "tensor": [[-2.56, 0, 0], [0, -2.56, 0], [0, 0, -0.96]]}, {"site": "Se2", "mean": -2.04, "tensor": [[-2.59, 0, 0], [0, -2.59, 0], [0, 0, -0.92]]}]}, "measured": ["Measured on SnSe2 (P-3m1): electronic permittivity 10.7 (in the basal plane).", "Measured on SnSe2 (P-3m1): electronic permittivity 9.4 (along c).", "Measured on SnSe2 (P-3m1): electronic permittivity 10.7 (in the basal plane, infrared reflectivity).", "Measured on SnSe2 (P-3m1): refractive index 2.88 (at 589 nm, least principal value).", "Measured on SnSe2 (P-3m1): refractive index 3.26 (in the basal plane).", "Measured on SnSe2 (CdI2 type, P-3m1): size of the birefringence 0.38 (single crystal, at 1000 nm)."], "ground_state": {"method": "r²SCAN+rVV10", "program": "dft", "energy_above_hull_meV_per_atom": 0, "magnetic_order": "none"}, "notes_on_the_results": {"notes": ["The field's first k-mesh was too coarse, so HSE06's response is from a finer one.", "Where the gap without exact exchange is narrow or closed, as it is here, HSE06's electronic permittivity can be far off.", "The remaining notes are on the crystal's structure and ground state.", "At its size, the gap in r²SCAN+rVV10 is typically 20 to 40% too narrow, by our tests, and can be under half the real one."]}, "run_times": {"this_property": ["HSE06 single point (6 atoms, 72 k-points): 16 s on 16 vCPUs (AMD EPYC).", "HSE06 DFPT permittivity and Born charges with their ground state (6 atoms, 72 k-points): 5.0 min on 16 vCPUs (AMD EPYC).", "r²SCAN DFPT permittivity and Born charges with their ground state (6 atoms, 72 k-points): 74 s on 4 vCPUs (AMD EPYC).", "r²SCAN DFPT permittivity and Born charges with their ground state (6 atoms, 192 k-points, 576-point k-mesh for the density and further k-points of its own for the field's response): 1.7 min on 4 vCPUs (AMD EPYC).", "HSE06 DFPT permittivity and Born charges with their ground state (6 atoms, 243 k-points, further k-points of its own for the field's response): 2.0 min on 32 vCPUs (AMD EPYC).", "Together these used 2.7 vCPU-hours."]}}